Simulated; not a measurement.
{"material": "RhSn₂ on Ge(001)", "family": "metallic compounds on silicon and germanium", "design": {"semiconductor": "Ge", "face": "(001)", "contact": "RhSn2"}, "name": "RhSn₂ on Ge(001)", "semiconductor": "Ge", "semiconductor_face": "(001)", "contact": "RhSn2", "contact_structure": "relaxed from COD 1523795", "contact_space_group": "I4/mcm", "spin": "none, so any magnetic order is left out", "terminating_element": null, "segregated_element": null, "method": "Periodic cells of alternating semiconductor and contact, each with two interfaces and its own orientation of the contact, which takes the strain. The learned potential PET-MAD chose each cell's endings and arrangement. Our DFT code then relaxed all but the semiconductor's middle in r²SCAN (PAW, 480 eV). A barrier joins r²SCAN's Fermi level to the bulk's HSE06 band edges through the electrostatic potential in that middle, with spin–orbit coupling in the valence edge. It and the interface energy are means of the cell's two interfaces. The interface energy is against the bulk semiconductor and the strained contact, whose strain energy is the learned potential's, at the chemical potentials given, which are in the middle of any range that is left free, and against the pure element for any added atoms. That with no reservoir has each cell at the potentials that favour it least, of those that the two crystals allow. A relaxation has settled once its forces are under 0.12 eV/Å and the next step promises under 0.03 eV, or once they are under 0.35 eV/Å and two steps have gained under 0.03 eV.", "check_against_measurements": {"summary": "This method failed its comparison with measurements on such contacts. Against published barriers of 12 compound contacts on Si and Ge, half of them sputtered nitrides and most with one reading, it was 0.30 eV off (root mean square). The difference between two contacts was 0.36 eV off, which is worse than the 0.26 eV of predicting none, and had the right sign in only 7 of 18 pairs that differ by 0.2 eV or more. Three of the nitrides, including the worst miss, had an amorphous layer at the interface, which the calculation lacks, but it fails without them too. SiGe and interface energies are unchecked. So these values are this method's, and aren't known to be a real contact's.", "properties": {}}, "known_limit": "In the comparison with measurements, six of the seven contacts on Ge whose electron barriers were calculated under 0.35 eV measure 0.49 to 0.60 eV. So a low calculated electron barrier on Ge, or a high one for holes, is probably not a real contact's.", "notes": ["every interface is clean and at 0 K; the search lets the outer 3 to 4 Å of each crystal mix, which for a reactive metal can take up most or all of the contact, as that may be only 11 Å thick", "the search is short and can miss the lowest arrangement, and the barriers have no image lowering or band bending", "the k-mesh is shifted to leave out the zone's centre, so states at a band's very edge aren't sampled; a negative barrier means that the Fermi level lies in the band, and its size is rough", "VASP supplied the band edges' small steps from the k-mesh to the true extrema, and the spin–orbit shift"], "caution": "Some of these results are doubtful; see the notes after them.", "electron_barrier_eV": 0.62, "hole_barrier_eV": 0.03, "hse06_band_gap_eV": 0.65, "interface_energy_J_per_m2": 0.78, "interface_energy_with_no_reservoir_J_per_m2": 1.05, "values_are": "means over the cells", "cells_without_a_result": 0, "barrier_standard_error_eV": 0.1, "barrier_standard_error_is": "from the 0.14 eV by which such a contact's cells usually scatter", "chemical_potentials_against_the_elements_eV": {"Ge": 0.0, "Rh": -0.66, "Sn": -0.33}, "cells": [{"contact_face": "(001)", "contact_strains_percent": [-1.3, -1.3], "area_angstrom2": 80.5, "formula": "Ge89Rh22Sn39", "electron_barrier_eV": 0.68, "hole_barrier_eV": -0.03, "interface_energy_J_per_m2": 0.76, "rough_electron_barriers_at_the_semiconductors_upper_and_lower_faces_from_the_field_in_its_middle_eV": [0.62, 0.75], "k_mesh": [4, 4, 1], "largest_force_eV_per_angstrom": 0.088, "relaxation_settled": true, "thickest_mixed_layer_angstrom": 1.9, "contact_atoms": 61, "contact_atoms_over_3.6_angstrom_from_the_semiconductors": 37, "structure_from_the_learned_potential": {"lattice_angstrom": [[4.013, 8.027, 0.0], [-8.027, 4.013, 0.0], [2.617, 2.884, 40.344]], "species": ["Sn", "Sn", "Sn", "Sn", "Sn", "Sn", "Sn", "Sn", "Rh", "Rh", "Rh", "Rh", "Ge", "Sn", "Sn", "Sn", "Sn", "Sn", "Sn", "Sn", "Rh", "Ge", "Ge", "Ge", "Ge", "Ge", "Ge", "Ge", "Ge", "Ge", "Ge", "Ge", "Ge", "Ge", "Ge", "Ge", "Ge", "Ge", "Ge", "Ge", "Ge", "Ge", "Ge", "Ge", "Ge", "Ge", "Ge", "Ge", "Ge", "Ge", "Ge", "Ge", "Ge", "Ge", "Ge", "Ge", "Ge", "Ge", "Ge", "Ge", "Ge", "Ge", "Ge", "Ge", "Ge", "Ge", "Ge", "Ge", "Ge", "Ge", "Ge", "Ge", "Ge", "Ge", "Ge", "Ge", "Ge", "Ge", "Ge", "Ge", "Ge", "Ge", "Ge", "Ge", "Ge", "Ge", "Ge", "Ge", "Ge", "Ge", "Ge", "Ge", "Ge", "Ge", "Ge", "Ge", "Ge", "Ge", "Ge", "Ge", "Ge", "Ge", "Ge", "Ge", "Rh", "Ge", "Ge", "Ge", "Ge", "Ge", "Rh", "Rh", "Rh", "Rh", "Sn", "Sn", "Sn", "Sn", "Sn", "Sn", "Sn", "Sn", "Rh", "Rh", "Rh", "Rh", "Sn", "Sn", "Sn", "Sn", "Sn", "Sn", "Sn", "Sn", "Rh", "Rh", "Rh", "Rh", "Sn", "Sn", "Sn", "Sn", "Sn", "Sn", "Sn", "Sn", "Rh", "Rh", "Rh", "Rh"], "cartesian_positions_angstrom": [[-1.33, 10.535, -18.031], [-1.38, 7.139, -17.986], [-2.696, 4.533, -17.949], [-4.762, 7.24, -17.963], [3.297, 6.571, -17.934], [0.57, 1.142, -17.908], [0.647, 4.487, -17.851], [1.23, 9.17, -17.808], [-5.048, 4.864, -16.634], [-3.012, 8.927, -16.593], [0.958, 6.826, -16.395], [-1.184, 2.754, -16.359], [-2.099, 11.0, -15.194], [-1.065, 8.045, -14.983], [-3.825, 6.783, -14.985], [-6.951, 5.972, -14.948], [-0.354, 4.925, -14.917], [-3.264, 3.731, -14.859], [-4.848, 9.934, -14.852], [2.219, 8.692, -14.53], [-7.388, 3.939, -13.275], [0.213, 8.198, -12.698], [-4.783, 8.037, -12.662], [-4.876, 3.954, -12.614], [0.712, 4.011, -12.611], [0.123, 1.75, -11.584], [-3.935, 10.22, -11.576], [0.142, 6.088, -11.366], [-4.145, 5.992, -11.348], [-0.081, 10.1, -11.241], [-1.91, 2.037, -10.08], [-1.998, 6.019, -10.064], [2.145, 6.129, -9.962], [-2.103, 9.959, -9.905], [-6.089, 5.992, -9.874], [-1.96, 4.018, -8.604], [2.02, 4.064, -8.558], [2.038, 8.112, -8.54], [-2.036, 7.964, -8.525], [-6.046, 3.966, -8.494], [-3.986, 3.994, -7.146], [0.005, 8.035, -7.132], [0.018, 4.055, -7.126], [-4.031, 7.999, -7.093], [4.006, 8.046, -7.069], [0.003, 10.033, -5.691], [-4.014, 5.989, -5.686], [-4.017, 10.027, -5.681], [0.004, 2.042, -5.683], [0.003, 6.043, -5.685], [2.007, 6.02, -4.257], [-2.007, 2.007, -4.257], [-2.007, 6.02, -4.257], [-2.007, 10.033, -4.257], [-6.02, 6.02, -4.257], [2.007, 8.027, -2.838], [-2.007, 4.013, -2.838], [-2.007, 8.027, -2.838], [-6.02, 4.013, -2.838], [-6.02, 8.027, -2.838], [-4.013, 8.027, -1.419], [0.0, 0.0, -1.419], [0.0, 4.013, -1.419], [0.0, 8.027, -1.419], [-4.013, 4.013, -1.419], [-4.013, 10.033, 0.0], [0.0, 2.007, 0.0], [0.0, 6.02, 0.0], [0.0, 10.033, 0.0], [-4.013, 6.02, 0.0], [-2.007, 6.02, 1.419], [-2.007, 10.033, 1.419], [-6.02, 6.02, 1.419], [2.007, 6.02, 1.419], [-2.007, 2.007, 1.419], [-2.007, 8.027, 2.838], [-6.02, 4.013, 2.838], [-6.02, 8.027, 2.838], [2.007, 8.027, 2.838], [-2.007, 4.013, 2.838], [0.0, 4.013, 4.257], [0.0, 8.027, 4.257], [-4.013, 4.013, 4.257], [-4.013, 8.027, 4.257], [0.0, 0.0, 4.257], [0.063, 6.002, 5.678], [-0.019, 10.04, 5.689], [-4.063, 6.02, 5.69], [-4.033, 10.031, 5.701], [-0.004, 2.018, 5.691], [-1.983, 6.008, 7.0], [-2.016, 2.008, 7.109], [-2.031, 10.126, 7.127], [-6.067, 6.019, 7.182], [2.026, 5.926, 7.209], [-1.999, 8.025, 8.37], [-2.045, 4.065, 8.479], [2.147, 8.003, 8.508], [-6.005, 4.057, 8.702], [-5.988, 7.939, 8.782], [0.047, 8.056, 9.774], [-3.768, 7.415, 9.988], [-0.021, 0.059, 10.219], [-4.137, 4.862, 10.207], [-1.865, 4.006, 10.797], [0.546, 3.797, 10.85], [-4.612, 9.649, 11.032], [-1.658, 9.994, 11.051], [-0.847, 6.272, 11.203], [-2.828, 1.847, 11.172], [-0.459, 1.72, 12.053], [-2.659, 8.026, 12.204], [-4.354, 3.643, 12.348], [1.434, 5.614, 12.439], [-6.797, 4.105, 13.41], [-4.099, 6.094, 13.477], [1.904, 8.07, 13.472], [1.294, 3.29, 13.682], [-2.023, 3.484, 13.673], [-0.728, 9.36, 13.751], [-4.15, 9.524, 13.848], [-0.776, 6.085, 13.927], [-0.468, 1.732, 15.084], [-2.457, 7.752, 15.163], [-4.436, 3.72, 15.188], [1.594, 5.74, 15.303], [-2.784, 5.398, 16.57], [3.262, 7.436, 16.58], [-2.143, 10.122, 16.597], [-0.134, 4.066, 16.614], [-0.08, 7.453, 16.68], [-6.131, 5.408, 16.511], [-4.808, 8.036, 16.646], [-2.783, 2.044, 16.562], [-4.452, 3.733, 18.058], [1.572, 5.737, 18.125], [-2.448, 7.755, 18.036], [-0.434, 1.73, 18.041], [-0.749, 9.408, 19.484], [1.244, 3.391, 19.544], [-4.158, 6.089, 19.47], [1.89, 8.09, 19.53], [-2.095, 3.416, 19.484], [-4.114, 9.451, 19.52], [-6.81, 4.058, 19.487], [-0.778, 6.044, 19.523], [-2.452, 7.746, 20.875], [-0.438, 1.728, 20.965], [-4.462, 3.723, 20.907], [1.584, 5.739, 21.021]]}, "structure_relaxed_in_r2scan": {"lattice_angstrom": [[4.013, 8.027, 0.0], [-8.027, 4.013, 0.0], [2.634, 2.906, 40.305]], "species": ["Sn", "Sn", "Sn", "Sn", "Sn", "Sn", "Sn", "Sn", "Rh", "Rh", "Rh", "Rh", "Ge", "Sn", "Sn", "Sn", "Sn", "Sn", "Sn", "Sn", "Rh", "Ge", "Ge", "Ge", "Ge", "Ge", "Ge", "Ge", "Ge", "Ge", "Ge", "Ge", "Ge", "Ge", "Ge", "Ge", "Ge", "Ge", "Ge", "Ge", "Ge", "Ge", "Ge", "Ge", "Ge", "Ge", "Ge", "Ge", "Ge", "Ge", "Ge", "Ge", "Ge", "Ge", "Ge", "Ge", "Ge", "Ge", "Ge", "Ge", "Ge", "Ge", "Ge", "Ge", "Ge", "Ge", "Ge", "Ge", "Ge", "Ge", "Ge", "Ge", "Ge", "Ge", "Ge", "Ge", "Ge", "Ge", "Ge", "Ge", "Ge", "Ge", "Ge", "Ge", "Ge", "Ge", "Ge", "Ge", "Ge", "Ge", "Ge", "Ge", "Ge", "Ge", "Ge", "Ge", "Ge", "Ge", "Ge", "Ge", "Ge", "Ge", "Ge", "Ge", "Rh", "Ge", "Ge", "Ge", "Ge", "Ge", "Rh", "Rh", "Rh", "Rh", "Sn", "Sn", "Sn", "Sn", "Sn", "Sn", "Sn", "Sn", "Rh", "Rh", "Rh", "Rh", "Sn", "Sn", "Sn", "Sn", "Sn", "Sn", "Sn", "Sn", "Rh", "Rh", "Rh", "Rh", "Sn", "Sn", "Sn", "Sn", "Sn", "Sn", "Sn", "Sn", "Rh", "Rh", "Rh", "Rh"], "cartesian_positions_angstrom": [[-1.342, 10.543, -17.987], [-1.405, 7.134, -17.954], [-2.704, 4.545, -17.896], [-4.783, 7.243, -17.886], [3.284, 6.568, -17.905], [0.57, 1.124, -17.887], [0.639, 4.471, -17.816], [1.216, 9.175, -17.798], [-5.036, 4.874, -16.593], [-3.023, 8.931, -16.604], [0.916, 6.845, -16.455], [-1.15, 2.773, -16.443], [-2.063, 10.959, -15.138], [-1.065, 8.053, -14.983], [-3.784, 6.784, -14.922], [-6.94, 5.988, -14.92], [-0.353, 4.907, -14.882], [-3.237, 3.694, -14.826], [-4.851, 9.932, -14.822], [2.244, 8.707, -14.55], [-7.366, 3.95, -13.243], [0.229, 8.207, -12.688], [-4.798, 8.035, -12.591], [-4.902, 3.966, -12.586], [0.692, 4.004, -12.539], [0.099, 1.74, -11.563], [-3.932, 10.23, -11.554], [0.126, 6.095, -11.338], [-4.141, 5.984, -11.315], [-0.081, 10.108, -11.221], [-1.916, 2.035, -10.056], [-2.005, 6.031, -10.034], [2.146, 6.134, -9.952], [-2.105, 9.955, -9.89], [-6.109, 5.995, -9.864], [-1.963, 4.02, -8.591], [2.014, 4.066, -8.555], [2.031, 8.111, -8.525], [-2.031, 7.971, -8.502], [-6.047, 3.968, -8.489], [-3.988, 3.997, -7.141], [0.006, 8.03, -7.119], [0.012, 4.054, -7.121], [-4.032, 8.004, -7.092], [4.006, 8.046, -7.065], [0.003, 10.034, -5.69], [-4.016, 5.995, -5.685], [-4.018, 10.028, -5.678], [0.004, 2.04, -5.68], [0.003, 6.036, -5.679], [2.007, 6.02, -4.257], [-2.007, 2.007, -4.257], [-2.007, 6.02, -4.257], [-2.007, 10.033, -4.257], [-6.02, 6.02, -4.257], [2.007, 8.027, -2.838], [-2.007, 4.013, -2.838], [-2.007, 8.027, -2.838], [-6.02, 4.013, -2.838], [-6.02, 8.027, -2.838], [-4.013, 8.027, -1.419], [0.0, 0.0, -1.419], [0.0, 4.013, -1.419], [0.0, 8.027, -1.419], [-4.013, 4.013, -1.419], [-4.013, 10.033, 0.0], [0.0, 2.007, 0.0], [0.0, 6.02, 0.0], [0.0, 10.033, 0.0], [-4.013, 6.02, 0.0], [-2.007, 6.02, 1.419], [-2.007, 10.033, 1.419], [-6.02, 6.02, 1.419], [2.007, 6.02, 1.419], [-2.007, 2.007, 1.419], [-2.007, 8.027, 2.838], [-6.02, 4.013, 2.838], [-6.02, 8.027, 2.838], [2.007, 8.027, 2.838], [-2.007, 4.013, 2.838], [0.0, 4.013, 4.257], [0.0, 8.027, 4.257], [-4.013, 4.013, 4.257], [-4.013, 8.027, 4.257], [0.0, 0.0, 4.257], [0.068, 5.998, 5.672], [-0.014, 10.037, 5.685], [-4.048, 6.021, 5.682], [-4.031, 10.032, 5.695], [0.009, 2.024, 5.682], [-1.97, 6.002, 6.997], [-2.001, 1.994, 7.1], [-2.029, 10.117, 7.116], [-6.041, 6.03, 7.16], [2.032, 5.937, 7.206], [-2.006, 8.021, 8.365], [-2.097, 4.044, 8.474], [2.132, 8.002, 8.523], [-6.004, 4.068, 8.66], [-5.986, 7.957, 8.776], [0.026, 8.06, 9.789], [-3.742, 7.375, 10.014], [0.001, 0.076, 10.212], [-4.158, 4.844, 10.186], [-1.892, 3.982, 10.802], [0.523, 3.837, 10.846], [-4.609, 9.63, 11.007], [-1.699, 9.994, 11.002], [-0.874, 6.267, 11.193], [-2.859, 1.842, 11.206], [-0.459, 1.72, 12.066], [-2.686, 8.003, 12.237], [-4.367, 3.667, 12.35], [1.448, 5.609, 12.437], [-6.801, 4.098, 13.399], [-4.111, 6.084, 13.486], [1.894, 8.067, 13.505], [1.292, 3.28, 13.668], [-2.03, 3.488, 13.662], [-0.738, 9.383, 13.732], [-4.158, 9.53, 13.847], [-0.782, 6.084, 13.903], [-0.49, 1.729, 15.075], [-2.464, 7.756, 15.143], [-4.454, 3.72, 15.189], [1.589, 5.74, 15.276], [-2.78, 5.397, 16.558], [3.259, 7.431, 16.576], [-2.156, 10.123, 16.591], [-0.134, 4.076, 16.61], [-0.08, 7.47, 16.644], [-6.129, 5.417, 16.507], [-4.822, 8.024, 16.625], [-2.798, 2.032, 16.551], [-4.461, 3.73, 18.04], [1.571, 5.745, 18.105], [-2.451, 7.761, 18.015], [-0.438, 1.745, 18.008], [-0.754, 9.411, 19.501], [1.238, 3.4, 19.532], [-4.161, 6.096, 19.475], [1.904, 8.087, 19.522], [-2.1, 3.417, 19.474], [-4.104, 9.46, 19.511], [-6.807, 4.067, 19.482], [-0.788, 6.054, 19.51], [-2.462, 7.767, 20.865], [-0.437, 1.728, 20.906], [-4.458, 3.729, 20.868], [1.57, 5.754, 20.958]]}}, {"contact_face": "(110)", "contact_strains_percent": [4.0, -0.7], "area_angstrom2": 80.5, "formula": "Ge83Rh26Sn40", "electron_barrier_eV": 0.57, "hole_barrier_eV": 0.09, "interface_energy_J_per_m2": 0.79, "k_mesh": [6, 2, 1], "largest_force_eV_per_angstrom": 0.107, "relaxation_settled": true, "thickest_mixed_layer_angstrom": 0.0, "contact_atoms": 66, "contact_atoms_over_3.6_angstrom_from_the_semiconductors": 42, "structure_from_the_learned_potential": {"lattice_angstrom": [[4.013, 4.013, 0.0], [-12.04, 8.027, 0.0], [-6.376, 2.688, 39.798]], "species": ["Sn", "Sn", "Sn", "Sn", "Sn", "Sn", "Sn", "Sn", "Sn", "Rh", "Rh", "Rh", "Rh", "Rh", "Rh", "Rh", "Sn", "Sn", "Ge", "Ge", "Ge", "Ge", "Ge", "Ge", "Ge", "Ge", "Ge", "Ge", "Ge", "Ge", "Ge", "Ge", "Ge", "Ge", "Ge", "Ge", "Ge", "Ge", "Ge", "Ge", "Ge", "Ge", "Ge", "Ge", "Ge", "Ge", "Ge", "Ge", "Ge", "Ge", "Ge", "Ge", "Ge", "Ge", "Ge", "Ge", "Ge", "Ge", "Ge", "Ge", "Ge", "Ge", "Ge", "Ge", "Ge", "Ge", "Ge", "Ge", "Ge", "Ge", "Ge", "Ge", "Ge", "Ge", "Ge", "Ge", "Ge", "Ge", "Ge", "Ge", "Ge", "Ge", "Ge", "Ge", "Ge", "Ge", "Ge", "Ge", "Ge", "Ge", "Ge", "Ge", "Ge", "Ge", "Ge", "Ge", "Ge", "Ge", "Ge", "Ge", "Ge", "Sn", "Sn", "Rh", "Rh", "Rh", "Rh", "Rh", "Rh", "Rh", "Sn", "Sn", "Sn", "Sn", "Sn", "Sn", "Sn", "Sn", "Sn", "Sn", "Sn", "Sn", "Rh", "Rh", "Rh", "Rh", "Rh", "Rh", "Sn", "Sn", "Sn", "Sn", "Sn", "Sn", "Sn", "Sn", "Sn", "Sn", "Sn", "Sn", "Rh", "Rh", "Rh", "Rh", "Rh", "Rh", "Sn", "Sn", "Sn"], "cartesian_positions_angstrom": [[-5.146, 9.186, -16.972], [-3.214, 7.002, -16.91], [-8.388, 8.39, -16.9], [1.353, 2.432, -16.781], [-4.111, 3.927, -16.797], [-1.72, 1.416, -16.748], [-7.478, 11.011, -15.334], [-6.29, 6.035, -15.317], [-1.122, 4.846, -15.112], [-3.043, 2.616, -14.843], [-6.476, 8.57, -14.772], [-8.868, 6.943, -14.782], [-1.779, 7.548, -14.704], [-0.297, 2.341, -14.635], [-3.716, 5.529, -14.589], [2.168, 3.807, -14.474], [-10.022, 9.199, -13.789], [-4.141, 8.112, -13.494], [-4.165, 3.782, -12.93], [0.399, 3.947, -12.776], [-7.686, 8.111, -12.762], [3.666, 4.208, -12.62], [-4.006, 5.975, -11.678], [-8.017, 6.006, -11.512], [0.036, 5.942, -11.375], [-8.003, 10.131, -11.328], [-0.027, 2.115, -11.17], [-5.975, 5.984, -10.127], [-2.067, 5.987, -10.095], [-5.954, 10.07, -9.978], [-9.989, 10.022, -9.852], [-2.061, 2.067, -9.838], [-2.01, 8.012, -8.645], [-5.982, 7.99, -8.63], [-2.057, 4.095, -8.497], [-9.99, 8.004, -8.473], [2.012, 4.029, -8.469], [-3.996, 8.021, -7.168], [-4.072, 4.031, -7.117], [-7.955, 8.013, -7.117], [-0.024, 4.035, -7.089], [-12.019, 8.027, -7.073], [-0.001, 2.02, -5.672], [-8.017, 6.002, -5.699], [-8.018, 10.019, -5.678], [-0.004, 6.043, -5.678], [-4.02, 6.037, -5.695], [-6.02, 10.033, -4.257], [-2.007, 6.02, -4.257], [-6.02, 6.02, -4.257], [2.007, 2.007, -4.257], [-2.007, 2.007, -4.257], [-10.033, 8.027, -2.838], [-2.007, 8.027, -2.838], [-6.02, 8.027, -2.838], [2.007, 4.013, -2.838], [-2.007, 4.013, -2.838], [-4.013, 8.027, -1.419], [0.0, 4.013, -1.419], [-4.013, 4.013, -1.419], [-8.027, 8.027, -1.419], [4.013, 4.013, -1.419], [-8.027, 6.02, 0.0], [0.0, 6.02, 0.0], [-4.013, 6.02, 0.0], [-8.027, 10.033, 0.0], [0.0, 2.007, 0.0], [-2.007, 6.02, 1.419], [2.007, 2.007, 1.419], [-2.007, 2.007, 1.419], [-6.02, 6.02, 1.419], [-6.02, 10.033, 1.419], [-2.007, 8.027, 2.838], [2.007, 4.013, 2.838], [-2.007, 4.013, 2.838], [-6.02, 8.027, 2.838], [-10.033, 8.027, 2.838], [0.0, 4.013, 4.257], [-8.027, 8.027, 4.257], [4.013, 4.013, 4.257], [-4.013, 4.013, 4.257], [-4.013, 8.027, 4.257], [0.013, 6.021, 5.731], [-8.022, 10.028, 5.682], [-0.076, 2.019, 5.637], [-3.985, 6.01, 5.729], [-8.011, 6.017, 5.666], [1.918, 1.99, 6.996], [-5.986, 10.039, 7.098], [-6.038, 5.959, 7.13], [-1.981, 2.079, 7.188], [-1.97, 5.98, 7.21], [2.025, 3.963, 8.406], [-6.049, 8.007, 8.492], [-10.192, 8.076, 8.494], [-5.95, 3.982, 8.638], [-1.957, 4.011, 8.768], [-8.13, 8.686, 9.655], [-4.03, 7.616, 9.894], [0.232, 4.174, 10.004], [-8.222, 11.325, 9.921], [-4.019, 4.078, 10.621], [-5.139, 9.878, 11.049], [-10.254, 8.236, 11.131], [-1.391, 3.623, 11.726], [-7.726, 9.762, 11.802], [-6.854, 4.781, 11.894], [0.587, 5.729, 11.802], [1.587, 2.99, 11.798], [-4.451, 6.399, 11.913], [-0.653, 1.059, 12.18], [-1.91, 6.198, 12.442], [-6.888, 7.37, 12.5], [-9.502, 9.482, 13.74], [0.288, 3.997, 13.855], [-4.241, 8.256, 14.063], [-6.388, 10.433, 14.02], [-2.838, 3.114, 14.018], [-5.052, 5.039, 14.098], [-1.902, 6.1, 15.454], [-0.575, 0.764, 15.237], [-7.283, 7.377, 15.459], [-6.697, 4.801, 16.268], [-1.122, 3.384, 16.141], [-7.862, 9.995, 16.301], [-4.512, 6.634, 16.335], [0.791, 5.46, 16.199], [-10.022, 8.178, 16.029], [-5.282, 9.366, 17.045], [-3.892, 4.052, 17.015], [1.501, 2.752, 16.857], [-6.176, 6.32, 18.536], [-0.789, 4.988, 18.427], [-11.502, 7.669, 18.41], [-2.958, 7.174, 18.521], [-1.595, 1.806, 18.397], [-8.361, 8.446, 18.478], [-3.874, 4.063, 19.966], [1.493, 2.729, 19.854], [-5.271, 9.396, 20.032], [-4.488, 6.632, 20.753], [0.771, 5.483, 20.66], [-9.954, 8.079, 20.693], [-6.696, 4.814, 20.802], [-1.111, 3.34, 20.62], [-7.904, 10.063, 20.704], [-7.287, 7.42, 21.633], [-1.839, 6.051, 21.497], [-0.572, 0.722, 21.459]]}, "structure_relaxed_in_r2scan": {"lattice_angstrom": [[4.013, 4.013, 0.0], [-12.04, 8.027, 0.0], [-6.413, 2.796, 39.649]], "species": ["Sn", "Sn", "Sn", "Sn", "Sn", "Sn", "Sn", "Sn", "Sn", "Rh", "Rh", "Rh", "Rh", "Rh", "Rh", "Rh", "Sn", "Sn", "Ge", "Ge", "Ge", "Ge", "Ge", "Ge", "Ge", "Ge", "Ge", "Ge", "Ge", "Ge", "Ge", "Ge", "Ge", "Ge", "Ge", "Ge", "Ge", "Ge", "Ge", "Ge", "Ge", "Ge", "Ge", "Ge", "Ge", "Ge", "Ge", "Ge", "Ge", "Ge", "Ge", "Ge", "Ge", "Ge", "Ge", "Ge", "Ge", "Ge", "Ge", "Ge", "Ge", "Ge", "Ge", "Ge", "Ge", "Ge", "Ge", "Ge", "Ge", "Ge", "Ge", "Ge", "Ge", "Ge", "Ge", "Ge", "Ge", "Ge", "Ge", "Ge", "Ge", "Ge", "Ge", "Ge", "Ge", "Ge", "Ge", "Ge", "Ge", "Ge", "Ge", "Ge", "Ge", "Ge", "Ge", "Ge", "Ge", "Ge", "Ge", "Ge", "Ge", "Sn", "Sn", "Rh", "Rh", "Rh", "Rh", "Rh", "Rh", "Rh", "Sn", "Sn", "Sn", "Sn", "Sn", "Sn", "Sn", "Sn", "Sn", "Sn", "Sn", "Sn", "Rh", "Rh", "Rh", "Rh", "Rh", "Rh", "Sn", "Sn", "Sn", "Sn", "Sn", "Sn", "Sn", "Sn", "Sn", "Sn", "Sn", "Sn", "Rh", "Rh", "Rh", "Rh", "Rh", "Rh", "Sn", "Sn", "Sn"], "cartesian_positions_angstrom": [[-5.096, 9.066, -16.893], [-3.167, 6.934, -16.874], [-8.33, 8.268, -16.808], [1.433, 2.304, -16.75], [-4.084, 3.815, -16.726], [-1.679, 1.323, -16.68], [-7.461, 10.953, -15.27], [-6.233, 5.986, -15.256], [-1.064, 4.706, -15.048], [-3.039, 2.486, -14.724], [-6.465, 8.506, -14.711], [-8.862, 6.844, -14.638], [-1.75, 7.506, -14.636], [-0.243, 2.139, -14.526], [-3.596, 5.427, -14.632], [2.152, 3.75, -14.481], [-9.931, 9.162, -13.8], [-4.107, 8.051, -13.4], [-4.25, 3.888, -12.834], [0.45, 3.958, -12.725], [-7.626, 8.056, -12.681], [3.512, 4.175, -12.546], [-4.049, 6.016, -11.542], [-8.02, 5.959, -11.441], [0.04, 5.97, -11.369], [-8.012, 10.117, -11.311], [-0.04, 2.104, -11.179], [-6.005, 5.997, -10.008], [-2.058, 6.0, -10.042], [-5.969, 10.062, -9.941], [-10.004, 10.023, -9.861], [-2.066, 2.077, -9.824], [-2.01, 8.006, -8.584], [-6.007, 8.012, -8.57], [-2.046, 4.093, -8.473], [-10.012, 8.011, -8.468], [2.0, 4.029, -8.482], [-4.008, 8.023, -7.134], [-4.058, 4.033, -7.092], [-7.987, 8.022, -7.094], [-0.016, 4.038, -7.081], [-12.037, 8.031, -7.076], [-0.003, 2.018, -5.673], [-8.02, 6.008, -5.686], [-8.023, 10.029, -5.672], [-0.001, 6.039, -5.669], [-4.023, 6.036, -5.679], [-6.02, 10.033, -4.257], [-2.007, 6.02, -4.257], [-6.02, 6.02, -4.257], [2.007, 2.007, -4.257], [-2.007, 2.007, -4.257], [-10.033, 8.027, -2.838], [-2.007, 8.027, -2.838], [-6.02, 8.027, -2.838], [2.007, 4.013, -2.838], [-2.007, 4.013, -2.838], [-4.013, 8.027, -1.419], [0.0, 4.013, -1.419], [-4.013, 4.013, -1.419], [-8.027, 8.027, -1.419], [4.013, 4.013, -1.419], [-8.027, 6.02, 0.0], [0.0, 6.02, 0.0], [-4.013, 6.02, 0.0], [-8.027, 10.033, 0.0], [0.0, 2.007, 0.0], [-2.007, 6.02, 1.419], [2.007, 2.007, 1.419], [-2.007, 2.007, 1.419], [-6.02, 6.02, 1.419], [-6.02, 10.033, 1.419], [-2.007, 8.027, 2.838], [2.007, 4.013, 2.838], [-2.007, 4.013, 2.838], [-6.02, 8.027, 2.838], [-10.033, 8.027, 2.838], [0.0, 4.013, 4.257], [-8.027, 8.027, 4.257], [4.013, 4.013, 4.257], [-4.013, 4.013, 4.257], [-4.013, 8.027, 4.257], [0.021, 6.017, 5.704], [-8.024, 10.031, 5.677], [-0.064, 2.014, 5.637], [-4.001, 6.017, 5.703], [-8.016, 6.02, 5.664], [1.934, 2.023, 6.998], [-5.998, 10.042, 7.092], [-6.034, 5.963, 7.112], [-1.986, 2.063, 7.166], [-1.98, 6.01, 7.133], [2.001, 3.965, 8.457], [-6.05, 8.011, 8.483], [-10.177, 8.092, 8.462], [-5.938, 3.988, 8.605], [-1.999, 4.051, 8.653], [-8.125, 8.673, 9.639], [-4.009, 7.555, 9.849], [0.117, 4.228, 9.957], [-8.14, 11.378, 9.876], [-3.977, 4.05, 10.545], [-5.134, 9.843, 11.056], [-10.171, 8.225, 11.218], [-1.315, 3.535, 11.816], [-7.733, 9.79, 11.751], [-6.796, 4.77, 11.77], [0.588, 5.718, 11.766], [1.59, 2.99, 11.765], [-4.433, 6.383, 11.882], [-0.636, 0.998, 12.173], [-1.899, 6.167, 12.413], [-6.862, 7.369, 12.437], [-9.462, 9.454, 13.683], [0.352, 4.022, 13.854], [-4.173, 8.254, 13.977], [-6.36, 10.416, 13.975], [-2.85, 3.092, 14.014], [-4.996, 5.021, 14.07], [-1.893, 6.094, 15.4], [-0.528, 0.764, 15.187], [-7.271, 7.374, 15.385], [-6.673, 4.818, 16.17], [-1.061, 3.35, 16.045], [-7.772, 9.968, 16.274], [-4.499, 6.67, 16.304], [0.845, 5.439, 16.204], [-9.997, 8.198, 15.951], [-5.226, 9.334, 17.011], [-3.868, 4.05, 16.934], [1.567, 2.751, 16.83], [-6.171, 6.315, 18.476], [-0.762, 5.024, 18.359], [-11.48, 7.667, 18.36], [-2.875, 7.172, 18.446], [-1.545, 1.78, 18.348], [-8.339, 8.405, 18.43], [-3.826, 4.053, 19.868], [1.52, 2.732, 19.811], [-5.24, 9.38, 19.955], [-4.428, 6.599, 20.637], [0.795, 5.491, 20.662], [-9.996, 8.087, 20.64], [-6.698, 4.832, 20.781], [-1.125, 3.399, 20.489], [-7.828, 9.954, 20.654], [-7.278, 7.397, 21.578], [-1.813, 6.059, 21.437], [-0.566, 0.761, 21.388]]}}], "notes_on_the_results": {"notes": ["at hole barriers under 0.02 eV the Fermi level is inside r²SCAN's own valence band, whose holes may hold the barrier up", "in 1 of its 2 cells the two crystals have mixed, so the interface isn't abrupt: the barrier there is that of the mixed layer found, and not of the contact's own crystal and face, and the interface energy includes the heat of that reaction, as far as this thin cell and short search let it go", "the search could add or remove atoms at the chemical potentials given, as if from a reservoir, and the interface energy includes what that gained; had the two crystals been their only source, with pure elements left over, the same cells would give 1.05 J/m², or less if those elements reacted in turn"]}, "run_times": ["structure search with the learned potential PET-MAD, 4 runs (149 to 167 atoms): 546 to 1,027 s each on 16 vCPUs (AMD EPYC).", "r²SCAN relaxation in our DFT code, 2 runs (149 to 150 atoms): 290 to 424 s each on 16 vCPUs (AMD EPYC).", "r²SCAN single point in our DFT code (150 atoms): 532 s on 60 vCPUs (Intel Xeon).", "r²SCAN single point in our DFT code (149 atoms): 117 s on 60 vCPUs (AMD EPYC)."]}